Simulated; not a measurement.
{"formula": "BaPd3Al2", "space_group": "P6/mmm", "property": "relaxed structure and formation energy", "method": {"name": "r²SCAN", "program": "dft", "known_error": "On alloys and other crystals with few anions or none in our tests, it missed measured formation enthalpies by 0.05 eV per atom and volumes by 1.5% on average. Its competing phases and elements may have used any of our builds. Put on one zero, their energies agreed within 0.13 meV per atom in nine of ten, but about one magnetic run in fifty ended in another state."}, "notes": ["A learned potential took the relaxation's first steps, and DFT finished it. No distortion of lower symmetry was looked for, except any that an order of spins or orbitals brings, so the crystal may be unstable against one.", "The hull is built from a list of measured and predicted phases of these elements, in the same method. Most of those were relaxed by a learned potential and then loosely by DFT, which in a few left the potential's cell as it was.", "In our tests the cohesive energies of 22 transition metals missed by 0.4 eV per atom on average, and a compound carries its elements' errors in proportion.", "The states at the Fermi level are averaged over about 0.1 eV.", "The formation energy is relative to bcc Ba, fcc Pd (ferromagnetic in r²SCAN, unlike the real metal; the moments lower that metal by about 10 meV per Pd atom) and fcc Al.", "Our list of phases has no other structure of this formula, so none was compared."], "structure": {"cell": {"a": 5.834, "c": 3.931}, "sites": [["Ba", "1a", 0, 0, 0], ["Pd", "3g", 0.5, 0, 0.5], ["Al", "2c", "1/3", "2/3", 0]], "relaxed_in": "r²SCAN", "before_relaxation": {"source": "a calculated one from the Alexandria database", "space_group": "P6/mmm", "cell": {"a": 5.98, "c": 3.86}, "sites": [["Ba", "1a", 0, 0, 0], ["Pd", "3g", 0.5, 0, 0.5], ["Al", "2c", "1/3", "2/3", 0]]}}, "values": {"formation_energy_eV_per_atom": -0.8, "energy_above_hull_meV_per_atom": 19, "cohesive_energy_eV_per_atom": 4.39, "band_gap_eV": 0.0, "states_at_fermi_level_per_eV_per_atom": 0.26, "unenhanced_sommerfeld_coefficient_mJ_per_K2_per_mol_of_atoms": 0.62, "density_g_per_cm3": 7.32, "volume_Å3_per_atom": 19.31, "magnetic_order": "none", "dimensions_of_bonding": 3, "is_polar": false, "nearest_neighbours_Å": {"Pd–Al": 2.59, "Ba–Al": 3.37}, "neighbours": {"Ba": "6 Al at 3.37 Å, 12 Pd at 3.52 Å and 2 Ba at 3.93 Å", "Pd": "4 Al at 2.59 Å, 4 Pd at 2.92 Å and 4 Ba at 3.52 Å", "Al": "6 Pd at 2.59 Å, 3 Ba at 3.37 Å and 3 Al at 3.37 Å"}, "lowest_mixture_of_other_formulas": [{"formula": "BaPd2Al", "space_group": "Pmmn", "share_of_atoms": 0.667, "formation_energy_eV_per_atom": -0.765, "structure_is_from": "OQMD"}, {"formula": "PdAl", "space_group": "P2_13", "share_of_atoms": 0.333, "formation_energy_eV_per_atom": -0.926, "structure_is_from": "the Materials Project"}], "energy_above_that_mixture_meV_per_atom": 19}, "notes_on_the_results": {"notes": ["The relaxed crystal is itself among the listed phases, one from Alexandria.", "No lower state came from starting with parallel spins."]}, "run_times": {"relaxation_and_ground_state": ["The learned potential PET-MAD, first guess at the structure, which DFT may not use (6 atoms): 14 s on 4 vCPUs (AMD EPYC).", "r²SCAN single point, 5 runs (6 atoms): from 8 s (324 k-points, light settings) to 16 s (1,053 k-points) on 4 vCPUs (AMD EPYC), summing to 55 s.", "r²SCAN relaxation (6 atoms, 490 k-points, 11 steps): 26 s on 4 vCPUs (AMD EPYC).", "r²SCAN relaxation (6 atoms, 1,053 k-points, 4 steps): 7 s on 16 vCPUs (AMD EPYC).", "r²SCAN single point with band energies (6 atoms, 490 k-points, bands at 168 k-points): 14 s on 4 vCPUs (AMD EPYC).", "Together these used 9.1 vCPU-minutes."]}}